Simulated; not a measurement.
{"formula": "LaTiSiO5", "space_group": "C2/c", "property": "electric field gradients and quadrupole couplings", "method": {"name": "r²SCAN+U (U = 1.4 eV on Ti)", "program": "dft", "known_error": "In our tests on 74 crystals, none a known magnet or with a U, 83 quadrupole couplings lay typically 10% from the measured ones, but small ones can be far off, and in four salts with nearly degenerate d orbitals Fe's Mössbauer splittings were mostly 1.6 to 3 times too large."}, "notes": ["The gradients are for atoms at rest. Vzz is the tensor's principal value of largest size. A coupling is the size of eQVzz/h, for the isotope's tabulated quadrupole moment Q (Stone, IAEA, INDC(NDS)-0833, 2021). A site's number counts its element's sites in the structure's order.", "The gradients are those of the magnetic state, whose order, uneven filling of the orbitals or slight distortion can give a site a gradient or an asymmetry that the structure's symmetry forbids. Where it makes a site's atoms differ, the largest is given. An NQR line leaves out the hyperfine field of that order, which would split it.", "The remaining notes are on the crystal's structure and ground state.", "r²SCAN+U can choose the wrong magnetic order, or give one to a crystal that really has none.", "A U can give moments to a compound with one d electron that really has none, as it does the metal SrVO₃, and VO₂, whose ions really pair."], "caution": "Some of these results are doubtful; see the notes after them.", "structure": {"cell": {"a": 6.694, "b": 9.146, "c": 6.986, "beta": 111.29}, "sites": [["La", "4e", 0, 0.337, 0.25], ["Ti", "4a", 0, 0, 0], ["Si", "4e", 0, 0.6827, 0.25], ["O", "4e", 0, 0.0803, 0.25], ["O", "8f", 0.1101, 0.2145, 0.6234], ["O", "8f", 0.1692, 0.4257, 0.919]], "relaxed_in": "r²SCAN+U (U = 1.4 eV on Ti)", "starting_structure": "a calculated one from the Open Quantum Materials Database"}, "values": {"sites": {"La": {"Vzz_1e21_V_per_m2": 23.8, "asymmetry": 0.46, "Vzz_axis": "at 90° to its shortest bond (to O)", "isotope": "139La", "quadrupole_coupling_size_MHz": 118, "highest_NQR_line_MHz": 24.8}, "Ti": {"Vzz_1e21_V_per_m2": -4.73, "asymmetry": 0.09, "isotope": "49Ti", "quadrupole_coupling_size_MHz": 28.3, "highest_NQR_line_MHz": 6.05}, "Si": {"Vzz_1e21_V_per_m2": 1.01, "asymmetry": 0.1}, "O1": {"Vzz_1e21_V_per_m2": 0.61, "asymmetry": 0.8, "isotope": "17O", "quadrupole_coupling_size_MHz": 0.377, "highest_NQR_line_MHz": 0.103}, "O2": {"Vzz_1e21_V_per_m2": 4.46, "asymmetry": 0.14, "isotope": "17O", "quadrupole_coupling_size_MHz": 2.76, "highest_NQR_line_MHz": 0.824}, "O3": {"Vzz_1e21_V_per_m2": 4.54, "asymmetry": 0.35, "isotope": "17O", "quadrupole_coupling_size_MHz": 2.81, "highest_NQR_line_MHz": 0.824}}}, "ground_state": {"method": "r²SCAN+U", "program": "dft", "energy_above_hull_meV_per_atom": 0, "magnetic_order": "antiferromagnetic"}, "notes_on_the_results": {"notes": ["Where the asymmetry is near 1, Vzz's sign and axis say little.", "The remaining notes are on the crystal's structure and ground state.", "The electrons with a U may settle in several states, and this is the lowest that a search found in this cell."]}, "run_times": {"this_property": ["r²SCAN+U single point with electric field gradients (32 atoms, 96 k-points, spin-polarised): 34 s on 16 vCPUs (AMD EPYC)."]}}